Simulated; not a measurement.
{"formula": "Ag2BeSiTe4", "space_group": "I-4", "property": "surface energy and band edges", "of": {"face": "(1 0 1)", "terminations": ["Te, with Be at 0.50 Å beneath it as cut", "Ag, with Te at 0.63 Å beneath it as cut"]}, "method": {"name": "r²SCAN+rVV10 on a slab", "program": "dft"}, "notes": ["The cut breaks 7.4 Ag–Te (2.76 to 2.78 Å) and 2.5 Be–Te (2.44 Å) bonds per nm², for the two new faces together.", "The slab's two sides differ, so its energy and stress are their means, and any pair of numbers is in the order of the terminations.", "The slab is bare and stoichiometric. A learned potential (PET-OMat) chose its cut.", "The values leave out spin–orbit coupling.", "The remaining notes are on the crystal's structure and ground state.", "r²SCAN+rVV10 puts Cu's and Ag's filled d levels too high, so such a compound's gap is typically 0.6 to 1.1 eV too narrow, and can close.", "With spin–orbit coupling a gap in r²SCAN+rVV10 is usually too narrow, so it needn't be nearer the real one than the gap without."], "caution": "Some of these results are doubtful; see the notes after them.", "values": {"mean_surface_energy_J_per_m2": null, "ionisation_energy_eV": null, "electron_affinity_eV": null}, "structure": {"cell": {"a": 6.231, "c": 11.378}, "sites": [["Ag", "2a", 0, 0, 0], ["Ag", "2c", 0, 0.5, 0.25], ["Be", "2b", 0, 0, 0.5], ["Si", "2d", 0, 0.5, 0.75], ["Te", "8g", 0.2119, 0.2455, 0.6205]], "relaxed_in": "r²SCAN+rVV10", "starting_structure": "a calculated one from the Alexandria database", "slab": {"atoms": 32, "thickness_A": 21.9, "surface_cell": {"a": 6.23, "b": 7.2, "gamma": 115.7}}}, "ground_state": {"method": "r²SCAN+rVV10", "program": "dft", "energy_above_hull_meV_per_atom": 4, "magnetic_order": "none"}, "notes_on_the_results": {"notes": ["As cut, the slab has an electric field inside, from a polar cut or from charge that passes between its sides, and it wasn't relaxed. Another termination of this face needn't have one. Such a field tilts a slab's levels, and makes its energy depend on its thickness. So its figures are unreliable, and none is given as a value."], "on_the_method": {"known_error": "None applies, since it gives no value."}}, "run_times": {"this_property": ["The learned potential PET-OMat, first guess at the structure, which DFT may not use (8 atoms): 11 s on 4 vCPUs (AMD EPYC).", "The learned potential PET-OMat, screening and relaxations of candidate slabs, 4 runs (at most 128 atoms): from 78 s (1 face) to 6.8 min (14 faces) on 16 vCPUs (AMD EPYC), summing to 11 min.", "r²SCAN+rVV10 single point, 33 runs: from 11 s (16 atoms, 30 k-points) to 6.6 min (64 atoms, 45 k-points, cell with vacuum) on 16 vCPUs (AMD EPYC), summing to 46 min.", "r²SCAN+rVV10 single point, 5 runs: from 11 s (8 atoms, 54 k-points) to 28 s (8 atoms, 165 k-points) on 4 vCPUs (AMD EPYC), summing to 93 s.", "r²SCAN+rVV10 relaxation in a fixed cell, 9 runs (cell with vacuum): from 41 s (32 atoms, 6 k-points, 7 steps) to 2.9 min (40 atoms, 36 k-points, 7 steps) on 16 vCPUs (AMD EPYC), summing to 14 min.", "HSE06 single point with band energies (8 atoms, 75 k-points, bands at 4 k-points): 41 s on 16 vCPUs (AMD EPYC).", "r²SCAN+rVV10 single point with band energies, 2 runs (8 atoms, bands at 1 k-point): 8 s (75 k-points) and 9 s (32 k-points) on 4 vCPUs (AMD EPYC).", "r²SCAN+rVV10 single point with band energies, 3 runs (cell with vacuum): from 1.9 min (48 atoms, 15 k-points, bands at 17 k-points) to 3.6 min (80 atoms, 6 k-points, bands at 14 k-points) on 16 vCPUs (AMD EPYC), summing to 8.0 min.", "HSE06 single point, 3 runs (cell with vacuum): from 10 min (24 atoms, 9 k-points) to 18 min (32 atoms, 6 k-points) on 16 vCPUs (AMD EPYC), summing to 42 min.", "HSE06 single point (48 atoms, 4 k-points, cell with vacuum): 28 min on 32 vCPUs (AMD EPYC).", "Together these used 48 vCPU-hours.", "These runs were for 7 cuts of its faces together."]}}